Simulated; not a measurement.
{"formula": "ZrCrSi2", "space_group": "Pbam", "property": "relaxed structure and formation energy", "method": {"name": "r²SCAN", "program": "dft", "known_error": "On magnetic metals in our tests, it missed measured formation enthalpies by 0.08 eV per atom and volumes by 2% on average. Its competing phases and elements may have used one too. Put on one zero, their energies agreed within 0.13 meV per atom in nine of ten, but about one magnetic run in fifty ended in another state."}, "notes": ["A learned potential took the relaxation's first steps, and DFT finished it. No distortion of lower symmetry was looked for, except any that an order of spins or orbitals brings, so the crystal may be unstable against one.", "The hull is built from a list of measured and predicted phases of these elements, in the same method. Most of those were relaxed by a learned potential and then loosely by DFT, which in a few left the potential's cell as it was.", "In our tests the cohesive energies of 22 transition metals missed by 0.4 eV per atom on average, and a compound carries its elements' errors in proportion.", "The states at the Fermi level are averaged over about 0.1 eV.", "A label such as Zr1 counts that element's sites, in the structure's order.", "The formation energy is relative to ω-Zr (lower in r²SCAN than its usual form), antiferromagnetic bcc Cr and diamond Si.", "r²SCAN puts the magnetic metals Cr, Fe and Co too low in energy beside many of their compounds, so one that has been made can seem unstable, most of all where that element is among its competing phases. In our tests, the formation energies of CoSb, Co₂P, Zr₂Co, HfCo₂, FeGe, FeSi and Cr₃Si lay about 0.1 to 0.2 eV per atom above measured ones, but those of Pt's alloys with Cr or Fe (CrPt₃, FePt, FePt₃ and Fe₃Pt) lay about as far below.", "A non-collinear magnetic order, of which none was calculated, may be lower.", "r²SCAN can give a metal moments that are too large, or that the real one lacks, and can choose the wrong order."], "caution": "Some of these results are doubtful; see the notes after them.", "values": {"formation_energy_eV_per_atom": -0.572, "energy_above_hull_meV_per_atom": 37, "cohesive_energy_eV_per_atom": 5.2, "band_gap_eV": 0.0, "states_at_fermi_level_per_eV_per_atom": 0.43, "unenhanced_sommerfeld_coefficient_mJ_per_K2_per_mol_of_atoms": 1.01, "density_g_per_cm3": 5.47, "volume_Å3_per_atom": 15.14, "magnetic_order": "antiferromagnetic", "kind_of_order_is_decided_in_this_method": true, "net_moment_μB_per_formula_unit": 0.0, "dimensions_of_bonding": 3, "is_polar": false, "nearest_neighbours_Å": {"Si–Si": 2.36, "Cr–Si": 2.42, "Zr–Si": 2.74}, "neighbours": {"Zr1": "7 Si at 2.77 to 2.85 Å, 6 Cr (2 at 3.08, 2 at 3.11 and 2 at 3.13 Å) and 4 Zr at 3.33 Å", "Zr2": "8 Si at 2.74 to 2.89 Å, 4 Cr (1 at 3.03, 1 at 3.06 and 2 at 3.09 Å) and 3 Zr (1 at 3.31 and 2 at 3.33 Å)", "Cr1": "6 Si (2 at 2.49, 2 at 2.50 and 2 at 2.54 Å), 2 Cr at 2.56 Å and 4 Zr (2 at 3.06 and 2 at 3.08 Å) [distorted icosahedron]", "Cr2": "6 Si at 2.42 to 2.53 Å, 1 Cr at 2.56 Å and 5 Zr at 3.03 to 3.13 Å [distorted icosahedron]", "Si1": "2 Si at 2.42 and 2.90 Å, 2 Cr at 2.43 Å and 6 Zr at 2.77 to 2.84 Å", "Si2": "4 Cr (2 at 2.49 and 2 at 2.50 Å), 5 Zr (2 at 2.74, 2 at 2.84 and 1 at 2.85 Å) and 1 Si at 2.90 Å", "Si3": "2 Cr at 2.42 Å, 2 Si at 2.46 and 2.90 Å and 4 Zr (2 at 2.88 and 2 at 2.89 Å)", "Si4": "4 Cr (2 at 2.49 and 2 at 2.50 Å), 2 Zr at 2.84 Å and 2 Si at 2.90 and 2.92 Å", "Si5": "1 Si at 2.36 Å, 3 Cr (2 at 2.53 and 1 at 2.54 Å) and 3 Zr (1 at 2.79 and 2 at 2.82 Å)"}, "lowest_mixture_of_other_formulas": [{"formula": "ZrSi", "space_group": "Cmcm", "share_of_atoms": 0.5, "formation_energy_eV_per_atom": -0.98, "structure_is_from": "the Materials Project"}, {"formula": "Cr5Si3", "space_group": "P6_3/mcm", "share_of_atoms": 0.286, "formation_energy_eV_per_atom": -0.216, "structure_is_by_analogy": true}, {"formula": "CrSi2", "space_group": "I4/mmm", "share_of_atoms": 0.214, "formation_energy_eV_per_atom": -0.267, "structure_is_from": "the Materials Project"}], "energy_above_that_mixture_meV_per_atom": 37}, "structure": {"cell": {"a": 9.216, "b": 9.92, "c": 7.947}, "sites": [["Zr", "4g", 0.1695, 0.181, 0], ["Zr", "8i", 0.1723, 0.453, 0.2465], ["Cr", "4e", 0, 0, 0.2464], ["Cr", "8i", 0.0797, 0.7523, 0.25], ["Si", "4g", 0.0373, 0.617, 0], ["Si", "4g", 0.128, 0.8973, 0], ["Si", "4h", 0.0364, 0.6191, 0.5], ["Si", "4h", 0.1171, 0.9011, 0.5], ["Si", "8i", 0.1712, 0.1819, 0.3514]], "relaxed_in": "r²SCAN", "before_relaxation": {"source": "a calculated one from the Materials Project", "space_group": "Pbam", "cell": {"a": 9.139, "b": 9.808, "c": 8.024}, "sites": [["Zr", "4g", 0.1695, 0.1799, 0], ["Zr", "8i", 0.1724, 0.4521, 0.2466], ["Cr", "4e", 0, 0, 0.2456], ["Cr", "8i", 0.0794, 0.7538, 0.2495], ["Si", "4g", 0.0394, 0.6206, 0], ["Si", "4g", 0.1243, 0.896, 0], ["Si", "4h", 0.0403, 0.6253, 0.5], ["Si", "4h", 0.1097, 0.9015, 0.5], ["Si", "8i", 0.1708, 0.1811, 0.351]]}}, "notes_on_the_results": {"notes": ["The Cr₅Si₃ in the mixture lies 29 meV per atom below a measured form, which is in space group I4/mcm (COD 1527284).", "The CrSi₂ in the mixture lies 21 meV per atom below a measured form, which is in space group P6_422 (COD 1532201).", "Another structure of this formula, one built by analogy with a form of ZrMnSi₂, in space group Immm, is level with the crystal, and has nearly the same volume.", "The relaxed crystal is itself among the listed phases, one from the Materials Project, and the Materials Project or the COD lists a sample in its space group.", "In its magnetic order, a distortion shifts atoms by up to 0.02 Å, which is averaged out in the structure that is given."]}, "run_times": {"relaxation_and_ground_state": ["The learned potential PET-OMat, first guess at the structure, which DFT may not use (48 atoms): 11 s on 4 vCPUs (AMD EPYC).", "r²SCAN single point, 20 runs (spin-polarised): from 3.0 min (48 atoms, 3×3×3 k-mesh) to 28 min (48 atoms, 72 k-points, light settings) on 16 vCPUs (AMD EPYC), summing to 2.8 h.", "r²SCAN single point, 29 runs (spin-polarised, light settings): from 6.4 min to 50 min (both of those: 48 atoms, 72 k-points) on 32 vCPUs, summing to 8.6 h.", "r²SCAN relaxation, 9 runs: from 45 s (48 atoms, 54 k-points, 6 steps) to 14 min (48 atoms, 54 k-points, spin-polarised, 12 steps) on 16 vCPUs (AMD EPYC), summing to 50 min.", "r²SCAN single point, 36 runs: from 22 s (48 atoms, 72 k-points, light settings) to 4.9 min (48 atoms, 72 k-points, spin-polarised, light settings) on 16 vCPUs, summing to 56 min.", "r²SCAN single point, with its SCF unconverged, 14 runs (48 atoms, 72 k-points, spin-polarised, light settings): 11 to 31 min each on 16 vCPUs (AMD EPYC), summing to 4.8 h.", "r²SCAN relaxation, 2 runs (48 atoms, 54 k-points, spin-polarised): 12 min (2 steps) and 35 min (8 steps) on 16 vCPUs (AMD EPYC).", "r²SCAN single point with band energies (96 atoms, 72 k-points, bands at 84 k-points, spin-polarised): 9.3 min on 16 vCPUs (AMD EPYC).", "Together these used 438 vCPU-hours."]}}